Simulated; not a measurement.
{"formula": "BeO", "crystal": "BeO", "space_group": "P6_3mc", "property": "how much a point defect lowers the lattice thermal conductivity", "of": {"defect": "F between the atoms", "charge": -1, "unpaired_electrons": 0, "masses_amu": {"F": 19.0}, "1e20_per_cm3_as_percent_of_the_atoms": 0.069}, "series": ["Defects between the atoms in BeO, at a charge of −1, as scatterers of heat", "F between the atoms in BeO, at each charge, as a scatterer of heat", "F between the atoms in different crystals, at a charge of −1, as a scatterer of heat"], "method": {"programs": "VASP 6.6.1 for the forces, phono3py 4.13 for three-phonon scattering and the Boltzmann equation, FourPhonon 1.3 for four-phonon scattering, and our own scripts for the sum over the three lowest branches, isotope scattering (by Tamura's formula), relaxations, force constants and T-matrix", "steps": ["The defect's spin and starting structure were taken from a separate search of ours in VASP, among several structures. By that search's energies in r²SCAN, set against HSE06's band edges, this is its stable charge for Fermi levels from 3.31 to 9.56 eV above the valence-band top, in a gap of 9.56 eV.", "It was relaxed in r²SCAN in supercells of 72 and 192 sites, and from r²SCAN's structure in HSE06 and in PBEsol in 72, each at that method's own lattice constants, in a uniform background charge. Since one k-point can distort a defect in the small supercell, r²SCAN relaxed it there with 3 symmetric ones, and the force that one alone then leaves was taken out of the other two methods' relaxations. Its distances and stretching constants are given for the large supercell in r²SCAN, and for the small one in the other two.", "In each of those, force constants were calculated for the guest and its first neighbours, and for any far-moved or spin-bearing atoms and their neighbours, by moves of ±0.02 Å, with symmetry used for equivalent atoms. In r²SCAN's small supercell that was done for the nearest 13 atoms, out to about the second neighbours, and every method takes the outer ones' part from there. HSE06 and PBEsol take the change from the small supercell to the large one from r²SCAN. Further out, to about 7 Å, the change in the force constants comes from the defect's strain and the pure crystal's third-order constants.", "Each phonon's rate of scattering is the T-matrix's, which holds to all orders for one defect in an endless crystal (after Mingo and others, 2010). It's averaged over the defect's orientations, multiplied by the concentration, and added to the phonon's other rates. A rate that is given for a frequency is a weighted mean over the phonons within about 12% of it, each scaled to it as the fourth power (or within about 20% and as the square, for the pure crystal's). So near a sharp resonance it can be far from the rate at that very frequency. Mass and bonds interfere, so their separate parts don't add up to the whole. A resonance here is a frequency at which one scattering channel's phase shift rises through an odd multiple of π/2, where that channel scatters as strongly as it can. It may be sharp or very broad, and is counted only if the shift goes on by at least 0.1π before it falls back. The shifts are found with the crystal's spectrum smoothed over about 0.2% of its highest frequency, so a resonance that needs a sharper feature of that spectrum, such as a flat band's edge, isn't counted. In 200 tests on coarser grids of frequencies and wavevectors, 96% gave the same result within 3%. In the others the lowest resonance moved by up to 60%, or was found on only one grid.", "The pure crystal was relaxed in each method, at 0 K and with no thermal expansion. HSE06's was relaxed in r²SCAN with the hybrid's change in the forces and stress added, as found in a supercell of 72 atoms.", "Its harmonic force constants come from moving each atom by ±0.02 Å, in r²SCAN in a supercell of 192 atoms. HSE06's and PBEsol's are those, plus the method's own difference from r²SCAN in 72 atoms. Each supercell has one k-point, away from Γ, and a cutoff of 420 eV. The dipoles' long-range part has VASP's Born charges in PBEsol, and the electronic permittivity in r²SCAN from our DFT code. It's multiplied by 0.97 in HSE06 and 0.87 in PBEsol, as fitted to their distant force constants.", "Its third- and fourth-order constants were fitted to the forces in small, randomly shaken supercells, in r²SCAN and in PBEsol. HSE06 has no fit of its own. It takes r²SCAN's, with the third order multiplied by 1.06, the ratio of the two methods' cubic forces in one shaken supercell.", "The conductivity is the lattice's alone, with three-phonon, four-phonon and natural isotope scattering, and is a mean over directions unless one is named. Relaxation times were summed over a mesh of 10,625 wavevectors, except in the three lowest branches, which our own script summed over 6,000 distinct ones that crowd towards Γ. There the three- and four-phonon rates are interpolated, with the three-phonon ones near Γ calculated on meshes two and four times as fine. For longer waves than were calculated, both are taken to fall as the square of the frequency. What the full solution of the Boltzmann equation adds to the relaxation times' result was taken from a mesh of 2,025 wavevectors, and the tunnelling between branches was added."], "known_error": "This method missed our pass mark against measurements at 300 K. For 11 impurities that give few free carriers, r²SCAN's added thermal resistivity is typically off by a factor of 1.6, either way, where the mark was 1.5. The worst three are off by 2.5 to 3, and the conductivity itself typically by 22%. Of 21 pairs of their samples that differ clearly, 15 are in the right order. A twelfth impurity gave no result. No oxide or interstitial is in that check. It's much worse for dopants that give free carriers. For five in Si, 3C-SiC and GaN, the measured added resistivity is typically four times r²SCAN's, and can be far more, probably because the carriers' own scattering is left out. So these values aren't those of a crystal with that many free carriers. The change in the force constants is cut off beyond the nearest atoms, in every method alike. Against r²SCAN's own forces for a frozen sound wave, on ten dopants, that put the bonds' part of the scattering off by about 10% in the middle of the acoustic band, and by a typical factor of 1.5 (2.7 at worst) at the lowest frequencies tested, either way. Against published calculations of 12 defects, r²SCAN's added resistivity is within 40% for nine. For three shallow dopants it's about two to four times smaller than theirs, which we haven't explained."}, "results": {"r²SCAN": {"mean_conductivity_at_300_K_without_free_carriers_W_per_m_K": {"pure": 348, "1e17 per cm³": 347, "1e18 per cm³": 340, "1e19 per cm³": 286, "1e20 per cm³": 135, "1e21 per cm³": 39.7}, "defects_per_cm3_that_lower_it_by": {"a tenth": 4.9e+18, "half": 5.6e+19}, "with_1e20_defects_per_cm3": {"fall_at_300_K_percent": 61, "added_thermal_resistivity_at_300_K_m_K_per_kW": 4.5, "conductivity_at_300_K_with_part_of_the_scattering_W_per_m_K": {"the change of the bonds alone, as if the guest had no mass": 137}, "other_conductivities_W_per_m_K": {"across c, at 300 K": {"pure": 346, "with_defects": 134}, "along c, at 300 K": {"pure": 353, "with_defects": 136}, "at 200 K": {"pure": 692, "with_defects": 188}, "at 400 K": {"pure": 228, "with_defects": 111}, "at 600 K": {"pure": 131, "with_defects": 82.0}, "with boundaries that limit free paths to 20 nm, at 300 K": {"pure": 55.0, "with_defects": 37.5}, "with boundaries that limit free paths to 100 nm, at 300 K": {"pure": 155, "with_defects": 70.8}, "with boundaries that limit free paths to 1000 nm, at 300 K": {"pure": 291, "with_defects": 107}}, "below_which_half_of_the_heat_is_carried_by_relaxation_times_at_300_K": {"frequency_THz": {"pure": 11}, "free_path_nm": {"pure": 87}}, "mean_scattering_rates_of_phonons_at_300_K_per_ns": {"3 THz": {"by_the_defects": 2.7, "by_their_bonds_alone": 2.4, "in_the_pure_crystal": 11}, "4 THz": {"by_the_defects": 10, "by_their_bonds_alone": 8.7, "in_the_pure_crystal": 22}, "6 THz": {"by_the_defects": 110, "by_their_bonds_alone": 64, "in_the_pure_crystal": 56}, "8 THz": {"by_the_defects": 280, "by_their_bonds_alone": 220, "in_the_pure_crystal": 85}, "12 THz": {"by_the_defects": 170, "by_their_bonds_alone": 170, "in_the_pure_crystal": 73}, "16 THz": {"by_the_defects": 190, "by_their_bonds_alone": 190, "in_the_pure_crystal": 89}}}, "lowest_resonance": {"frequency_THz": 6.9}, "the_guest's_neighbours": [{"to": "3 Be", "distance_Å": 1.58, "stretching_constant_eV_per_Å2": 6.2}, {"to": "3 O", "distance_Å": 2.09, "stretching_constant_eV_per_Å2": 13.1}, {"to": "3 O", "distance_Å": 2.12, "stretching_constant_eV_per_Å2": 11.5}], "principal_stiffnesses_against_moving_that_atom_alone_eV_per_Å2": {"F": [21.0, 28.0, 28.0]}}, "HSE06": {"mean_conductivity_at_300_K_without_free_carriers_W_per_m_K": {"pure": 377, "1e17 per cm³": 376, "1e18 per cm³": 368, "1e19 per cm³": 308, "1e20 per cm³": 145, "1e21 per cm³": 44.2}, "defects_per_cm3_that_lower_it_by": {"a tenth": 4.8e+18, "half": 5.5e+19}, "with_1e20_defects_per_cm3": {"fall_at_300_K_percent": 62, "added_thermal_resistivity_at_300_K_m_K_per_kW": 4.2, "conductivity_at_300_K_with_part_of_the_scattering_W_per_m_K": {"the change of the bonds alone, as if the guest had no mass": 149}, "other_conductivities_W_per_m_K": {"across c, at 300 K": {"pure": 374, "with_defects": 145}, "along c, at 300 K": {"pure": 385, "with_defects": 146}, "at 200 K": {"pure": 749, "with_defects": 206}, "at 400 K": {"pure": 249, "with_defects": 119}, "at 600 K": {"pure": 146, "with_defects": 89.1}, "with boundaries that limit free paths to 20 nm, at 300 K": {"pure": 56.8, "with_defects": 38.7}, "with boundaries that limit free paths to 100 nm, at 300 K": {"pure": 162, "with_defects": 73.9}, "with boundaries that limit free paths to 1000 nm, at 300 K": {"pure": 312, "with_defects": 113}}, "below_which_half_of_the_heat_is_carried_by_relaxation_times_at_300_K": {"frequency_THz": {"pure": 11}, "free_path_nm": {"pure": 92}}, "mean_scattering_rates_of_phonons_at_300_K_per_ns": {"3 THz": {"by_the_defects": 2.4, "by_their_bonds_alone": 2.1, "in_the_pure_crystal": 12}, "4 THz": {"by_the_defects": 8.9, "by_their_bonds_alone": 7.5, "in_the_pure_crystal": 22}, "6 THz": {"by_the_defects": 95, "by_their_bonds_alone": 53, "in_the_pure_crystal": 51}, "8 THz": {"by_the_defects": 260, "by_their_bonds_alone": 180, "in_the_pure_crystal": 75}, "12 THz": {"by_the_defects": 170, "by_their_bonds_alone": 180, "in_the_pure_crystal": 73}, "16 THz": {"by_the_defects": 190, "by_their_bonds_alone": 190, "in_the_pure_crystal": 85}}}, "lowest_resonance": {"frequency_THz": 7.1}, "the_guest's_neighbours": [{"to": "3 Be", "distance_Å": 1.58, "stretching_constant_eV_per_Å2": 6.3}, {"to": "3 O", "distance_Å": 2.08, "stretching_constant_eV_per_Å2": 13.4}, {"to": "3 O", "distance_Å": 2.1, "stretching_constant_eV_per_Å2": 12.3}], "principal_stiffnesses_against_moving_that_atom_alone_eV_per_Å2": {"F": [21.5, 28.8, 28.8]}}, "PBEsol": {"mean_conductivity_at_300_K_without_free_carriers_W_per_m_K": {"pure": 366, "1e17 per cm³": 366, "1e18 per cm³": 358, "1e19 per cm³": 301, "1e20 per cm³": 146, "1e21 per cm³": 46.0}, "defects_per_cm3_that_lower_it_by": {"a tenth": 5e+18, "half": 5.8e+19}, "with_1e20_defects_per_cm3": {"fall_at_300_K_percent": 60, "added_thermal_resistivity_at_300_K_m_K_per_kW": 4.1, "conductivity_at_300_K_with_part_of_the_scattering_W_per_m_K": {"the change of the bonds alone, as if the guest had no mass": 151}, "other_conductivities_W_per_m_K": {"across c, at 300 K": {"pure": 362, "with_defects": 145}, "along c, at 300 K": {"pure": 376, "with_defects": 147}, "at 200 K": {"pure": 738, "with_defects": 212}, "at 400 K": {"pure": 241, "with_defects": 118}, "at 600 K": {"pure": 140, "with_defects": 86.9}, "with boundaries that limit free paths to 20 nm, at 300 K": {"pure": 55.7, "with_defects": 37.9}, "with boundaries that limit free paths to 100 nm, at 300 K": {"pure": 158, "with_defects": 72.4}, "with boundaries that limit free paths to 1000 nm, at 300 K": {"pure": 301, "with_defects": 112}}, "below_which_half_of_the_heat_is_carried_by_relaxation_times_at_300_K": {"frequency_THz": {"pure": 10}, "free_path_nm": {"pure": 91}}, "mean_scattering_rates_of_phonons_at_300_K_per_ns": {"3 THz": {"by_the_defects": 2.4, "by_their_bonds_alone": 2.1, "in_the_pure_crystal": 12}, "4 THz": {"by_the_defects": 9.1, "by_their_bonds_alone": 7.6, "in_the_pure_crystal": 22}, "6 THz": {"by_the_defects": 110, "by_their_bonds_alone": 52, "in_the_pure_crystal": 49}, "8 THz": {"by_the_defects": 220, "by_their_bonds_alone": 170, "in_the_pure_crystal": 70}, "12 THz": {"by_the_defects": 180, "by_their_bonds_alone": 190, "in_the_pure_crystal": 74}, "16 THz": {"by_the_defects": 190, "by_their_bonds_alone": 190, "in_the_pure_crystal": 94}}}, "lowest_resonance": {"frequency_THz": 6.8}, "the_guest's_neighbours": [{"to": "3 Be", "distance_Å": 1.59, "stretching_constant_eV_per_Å2": 6.1}, {"to": "6 O", "distance_Å": 2.1, "stretching_constant_eV_per_Å2": 12.0}], "principal_stiffnesses_against_moving_that_atom_alone_eV_per_Å2": {"F": [20.1, 27.2, 27.2]}}}, "agreement": "At 300 K, 1e20 of these defects per cm³ lower the mean conductivity by 61% in r²SCAN, 62% in HSE06 and 60% in PBEsol. So the methods agree closely on the added resistivity, whose largest value is 1.10 times the smallest. The lowest resonance is at 6.9 THz in r²SCAN, 7.1 THz in HSE06 and 6.8 THz in PBEsol.", "structure": {"host": {"cell_in_Å": {"r²SCAN": {"a": 2.693, "c": 4.374}, "HSE06": {"a": 2.684, "c": 4.36}, "PBEsol": {"a": 2.694, "c": 4.376}}, "sites_in_r²SCAN": [["Be", "2b", 0.3333, 0.6667, 0.0001], ["O", "2b", 0.3333, 0.6667, 0.3779]], "starting_structure": "a measured one from the Crystallography Open Database"}, "the_guest's_place_in_r²SCAN_as_fractions_of_the_cell": [0.0, 0.0, 0.61], "nearby_atoms_in_r²SCAN_in_Å_from_the_guest_with_x_along_a_and_y_in_the_plane_of_a_and_b": [["F", 0.0, 0.0, 0.0], ["Be", 1.3, 0.75, -0.49], ["Be", -1.3, 0.75, -0.49], ["Be", 0.0, -1.5, -0.49], ["O", 0.0, 1.74, -1.16], ["O", 1.51, -0.87, -1.16], ["O", -1.51, -0.87, -1.16], ["O", 1.44, 0.83, 1.31], ["O", -1.44, 0.83, 1.31], ["O", 0.0, -1.66, 1.31], ["Be", 0.0, 1.56, 1.74], ["Be", 1.35, -0.78, 1.74], ["Be", -1.35, -0.78, 1.74]]}, "notes": {"on all the methods": ["These values are for this defect alone, spread at random, with no clusters or precipitates. The higher concentrations may be far more than the crystal can dissolve.", "A charged defect comes with free carriers or with other defects that balance its charge, and their own scattering is left out, as is any heat that carriers conduct. For a shallow dopant, the free carriers can scatter more than the dopant does.", "The charge's pull on the ions is included only within the supercell. In 16 tests in r²SCAN, carrying it on to 11 Å by Coulomb's law typically raised the added resistivity by about 10% (from −4 to +21%), so it's probably a little low here, unless other charges screen that pull. The rates at the lowest frequencies typically rose by half, and at most nearly threefold, while some others fell. In 56 more tests it moved the lowest resonance by over 10% in about a tenth, and at most by a factor of two.", "Spin–orbit coupling is left out.", "In r²SCAN, the added resistivity at 1e20 per cm³ changes by 1.2% without the finest mesh of wavevectors, by relaxation times, and by 0.4% if the second neighbours' own force constants come from the strain alone.", "The pure crystal's own force constants and scattering rates were calculated once beforehand, in 112 core-hours, which the runs below leave out.", "VASP prints its BRMIX warning once in a charged cell's first, rough run, since that starts from neutral atoms' density. That one is harmless."]}, "run_times": ["r²SCAN relaxation in VASP (73 atoms): 398 s on 32 vCPUs (AMD EPYC).", "r²SCAN relaxation in VASP, 2 runs (73 to 193 atoms): 39 to 553 s each on 16 vCPUs (AMD EPYC).", "r²SCAN force constants in VASP, 3 runs (73 to 193 atoms): 809 to 2,096 s each on 16 vCPUs (AMD EPYC, Intel Xeon).", "the change in the force constants, and the supercell's stability, 4 runs: 1 to 2 s each on 4 vCPUs (AMD EPYC).", "the T-matrix, and the Boltzmann equation in phono3py, 3 runs: 183 to 246 s each on 16 vCPUs (AMD EPYC, Intel Xeon).", "the scattering's phase shifts, for any resonances, 3 runs: 77 to 95 s each on 16 vCPUs (AMD EPYC).", "HSE06 relaxation in VASP (73 atoms): 298 s on 16 vCPUs (AMD EPYC).", "HSE06 force constants in VASP (73 atoms): 1,622 s on 16 vCPUs (AMD EPYC).", "PBEsol relaxation in VASP (73 atoms): 48 s on 16 vCPUs (AMD EPYC).", "PBEsol force constants in VASP (73 atoms): 339 s on 16 vCPUs (Intel Xeon)."]}